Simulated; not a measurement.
{"formula": "CsRbGeI4", "space_group": "I4mm", "property": "effective masses", "method": {"name": "r²SCAN+rVV10 without spin–orbit coupling or phonons, as the bare bands' conductivity masses, averaged over each edge's carriers at 300 K", "program": "The DFT code and BoltzTraP2 26.3.1", "known_error": "In our tests against HSE06 with spin–orbit coupling, r²SCAN's mean masses were 8% off for the electrons of 12 semiconductors and 13% off for the holes of nine, which were mostly too light."}, "notes": ["A carrier's mass is the harmonic mean over directions.", "The distance to the next band is the least at one k-point, among the states within 0.1 eV of the edge.", "Spin–orbit coupling on its heavy atoms can change the masses markedly.", "Values are capped at 50 mₑ. A heavier mass is only rough, and the interpolation's noise can make it far too light.", "Coordinates of k are in the reciprocal axes of the conventional cell.", "The remaining notes are on the crystal's structure and ground state.", "With spin–orbit coupling a gap in r²SCAN+rVV10 is usually too narrow, so it needn't be nearer the real one than the gap without."], "caution": "The crystal's structure or ground state is in some doubt; see the notes after the results.", "structure": {"cell": {"a": 5.806, "c": 18.636}, "sites": [["Cs", "2a", 0, 0, 0], ["Rb", "2a", 0, 0, 0.2791], ["Ge", "2a", 0, 0, 0.6415], ["I", "2a", 0, 0, 0.4759], ["I", "2a", 0, 0, 0.8003], ["I", "4b", 0, 0.5, 0.1426]], "relaxed_in": "r²SCAN+rVV10", "starting_structure": "a calculated one from the Alexandria database"}, "values": {"electron_mass_mₑ": 0.19, "electron_masses_by_direction_mₑ": {"in the ab plane": 0.13, "along c": 16}, "electron_density_of_states_mass_mₑ": 0.89, "effective_density_of_conduction_states_at_300_K_per_cm3": 2.1e+19, "conduction_bottom_at": "zone-boundary point k = (0.5, 0.5, 0)", "distance_to_the_next_conduction_band_eV": 0.0, "hole_mass_mₑ": 0.13, "hole_masses_by_direction_mₑ": {"in the ab plane": 0.087, "along c": "over 50"}, "hole_density_of_states_mass_mₑ": 0.51, "effective_density_of_valence_states_at_300_K_per_cm3": 9.1e+18, "valence_top_at": "zone-boundary point k = (0.5, 0.5, 0)", "distance_to_the_next_valence_band_eV": 1.11}, "ground_state": {"method": "r²SCAN+rVV10", "program": "dft", "energy_above_hull_meV_per_atom": 26, "magnetic_order": "none"}, "notes_on_the_results": {"notes": ["Holes, whose edge lies at the zone-boundary point k = (0.5, 0.5, 0): 0.087 mₑ in the ab plane and 1300 along c, with a harmonic mean of 0.13. Their density-of-states mass, with all bands and valleys, is 0.51 mₑ. At the edge's own wavevector, the next band lies 1.20 eV lower. Among the states within 0.1 eV of the edge, that vertical distance falls to about 1.11 eV.", "The remaining notes are on the crystal's structure and ground state.", "At its size, the gap in r²SCAN+rVV10 is typically 20 to 40% too narrow, by our tests, and can be under half the real one."]}, "run_times": {"this_property": ["r²SCAN+rVV10 single point with band energies, 2 runs (7 atoms, 32 k-points): 8 s (bands at 2 k-points) and 21 s (bands at 20 k-points) on 4 vCPUs (Intel Xeon).", "r²SCAN+rVV10 single point with band energies, 5 runs (7 atoms, 32 k-points): from 10 s (bands at 74 k-points) to 48 s (bands at 201 k-points) on 16 vCPUs, summing to 2.3 min.", "BoltzTraP2, band interpolation and Boltzmann transport (7 atoms, 3 bands, 533 irreducible k-points): 10 s on 4 vCPUs (AMD EPYC).", "Together these used 39 vCPU-minutes."]}}